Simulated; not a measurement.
{"formula": "Mg4Au2Ga", "space_group": "R-3m", "property": "optical response and colour of a metal", "method": {"name": "r²SCAN", "program": "dft", "known_error": "In our tests on 21 metals, its reflectance near 633 nm missed the measured one by 4 percentage points in the median, but by 19 to 28 in copper, TiN and AuAl₂, and in an earlier test by 38 in VN."}, "notes": ["The spectrum is that of independent particles, without local fields or spin–orbit coupling. The free electrons' damping isn't calculated, but taken as 0.1 eV. The transitions between bands are smeared by 0.1 eV, and their lifetimes, which would smooth peaks and dips, are left out.", "A reflectance is a flat surface's at normal incidence, and the colour is that of its mirror reflection in daylight. They and ε are means over polarisations. The film is free-standing and has that mean ε, and the sunlight is AM1.5G. The sphere is far smaller than the wavelength, and a value for a range is a mean over photon energy.", "r²SCAN puts the filled d bands of Au too high, so any transitions from them begin too low, in a true metal by some tenths of an eV.", "The lowest plasmon is taken as the first energy at which ε₁ rises through zero with an ε₂ under 2, or under 5 if that zero is sharp. The strongest peak of energy loss can lie far higher. Over 8 eV ε₁ often grazes zero, so the plasmon can be many eV wide, and another zero could have counted. Its energy hasn't been tested against measurement."], "values": {"unscreened_plasma_energy_of_free_electrons_eV": 6.35, "least_unscreened_plasma_energy_over_polarisations_eV": 5.6, "polarisation_of_plasmon_and_onset": "across c", "lowest_plasmon_eV": 11.02, "interband_onset_eV": null, "reflectance_percent": {"450 nm": 81, "550 nm": 82, "633 nm": 80, "650 nm": 79}, "permittivity_at_633_nm": {"ε1": -28, "ε2": 24}, "interband_ε2": {"0.5 eV": 79, "0.75 eV": 66, "1 eV": 61, "1.25 eV": 34, "1.5 eV": 29, "2 eV": 20, "3 eV": 4.7, "5 eV": 3.6}, "plasmonic_quality_−ε1/ε2_at_633_nm": 1.2, "colour_CIELAB": {"L*": 93, "a*": -1, "b*": 0, "C*": 1}, "sunlight_absorbed_by_an_opaque_piece_percent": 21, "daylight_through_a_10_nm_film_percent": 20, "width_of_hyperbolic_range_eV": 0.0, "absorption_of_a_small_sphere_in_water_um2_per_um3": {"400 to 700 nm": 10, "700 to 1350 nm": 2.8}, "mean_interband_ε2_from_800_to_2500_nm": 53}, "structure": {"cell": {"a": 4.579, "c": 22.456}, "sites": [["Mg", "6c", 0, 0, 0.1287], ["Mg", "6c", 0, 0, 0.38], ["Au", "6c", 0, 0, 0.25], ["Ga", "3a", 0, 0, 0]], "relaxed_in": "r²SCAN", "starting_structure": "a calculated one from the Alexandria database"}, "ground_state": {"method": "r²SCAN", "program": "dft", "energy_above_hull_meV_per_atom": 34, "magnetic_order": "none"}, "notes_on_the_results": {"notes": ["The free electrons' plasma energy is 6.35 eV (6.7 across c and 5.6 along c). The plasmon is given for light polarised across c, where the crystal conducts best. With the transitions between bands, the lowest plasmon lies at 11.02 eV, where that polarisation's ε₁ rises through zero and ε₂, with the free electrons' part, is 0.96.", "Up to 8 eV, the mean ε₂ of the transitions between bands has a local peak of 81 at 0.6 eV. For light polarised across c, the ε₂ of the transitions between bands is already over 1 at 0.3 eV, the lowest energy that is looked at, so no onset is given. A clear window, in which it stays under 1 just above the plasmon, is looked for only where the plasmon lies under 5 eV.", "The absorption of a small sphere of it in water has no strong, clear peak between 0.5 and 5 eV, but rises to 134 μm² per μm³ by 5 eV. The sphere's plasmon needs ε₁ near −3.5 and a small ε₂."]}, "run_times": {"this_property": ["r²SCAN single point with independent-particle optics (7 atoms, 500 k-points, 87 bands, k·p interpolation between the k-points): 68 s on 4 vCPUs (Intel Xeon)."]}}